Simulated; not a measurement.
{"formula": "EuTiO3", "space_group": "Pm-3m", "property": "permittivity and refractive index", "units": {}, "notes": ["The starting structure is a measured one from the Crystallography Open Database, with 5 atoms in the primitive cell.", "Each ground state has the lowest of a few collinear magnetic orders, which needn't be the real crystal's.", "A method without structure_from relaxed the crystal itself. Its time sums all of its runs on this crystal, with any search of magnetic orders. A method with structure_from starts from that ground state, whose runs its time leaves out, and so does one with relaxed_again_from, which then relaxes the crystal by its own method. Runs on elements and free atoms, which many crystals share, are mostly left out too. Machines differ, so like runs' times can differ severalfold. K-points are counted before symmetry."], "calculated": {"hybrid functionals": [{"method": "HSE06+D3", "program": "dft", "structure_from": "HSE06+D3", "calculation": "the dielectric response", "magnetic_order_of_its_ground_state": "antiferromagnetic, undecided", "qualified_as": {"refractive index": "of the electrons alone, at long wavelengths", "birefringence": "of the electrons alone, at long wavelengths; in size"}, "caution": "Some of these results are doubtful; see the notes after them.", "values": {"electronic permittivity": 7.18, "refractive index": 2.68, "birefringence": 0.0}, "vCPU_hours": 3.7, "longest_run": "HSE06 DFPT permittivity and Born charges with their ground state (10 atoms, 4×4×4 k-mesh, 4×4×4 k-mesh for the field's response in a reduced basis, 3×3×3 k-mesh for the exact exchange in that response, spin-polarised): 7.2 min on 16 vCPUs (Intel Xeon)", "notes_on_the_results": {"notes": ["The static permittivity is too unsure to count as a result. It rests on a soft polar vibration, at about 90 cm⁻¹, which may need a finer k-mesh than this calculation has."]}}, {"method": "HSEsol", "program": "dft", "structure_from": "HSEsol", "calculation": "the dielectric response", "magnetic_order_of_its_ground_state": "antiferromagnetic", "qualified_as": {"refractive index": "of the electrons alone, at long wavelengths", "birefringence": "of the electrons alone, at long wavelengths; in size"}, "caution": "Some of these results are doubtful; see the notes after them.", "values": {"electronic permittivity": 7.49, "refractive index": 2.74, "birefringence": 0.0}, "vCPU_hours": 4.0, "longest_run": "HSEsol DFPT Γ-point phonons with their ground state (10 atoms, 4×4×4 k-mesh, spin-polarised): 8.6 min on 16 vCPUs (AMD EPYC)", "notes_on_the_results": {"notes": ["The static permittivity is too unsure to count as a result. It rests on a soft polar vibration, at about 72 cm⁻¹, which may need a finer k-mesh than this calculation has."]}}]}, "without_a_value": [{"methods": ["an absorption spectrum"], "why": "Our set-up doesn't run it: The spectrum starts from the semilocal functional's bands, which have no gap here."}, {"methods": ["the dielectric response, on r²SCAN"], "why": "Our set-up doesn't run it: A permittivity needs an insulator, and this crystal has no gap, or almost none. That goes by its ground state in r²SCAN, and not by the real crystal."}, {"methods": ["the dielectric response, on HSE06", "the dielectric response, on PBE0", "the dielectric response, on B3LYP"], "why": "It ran, and gave no value of this that we count. Its report says: This tool's values are printed only as calculated, and are too unsure to count as results. It has a soft vibration that may be polar, which may need a finer k-mesh than is used for a cell of this size."}, {"methods": ["the dielectric response, on r²SCANh"], "why": "It ran, and gave no value of this that we count. Its report says: A magnet's response isn't set up here in r²SCANh, and r²SCAN gave no gap of 0.3 eV or more."}, {"methods": ["the dielectric response, on r²SCAN0"], "why": "It ran, and gave no value of this that we count. Its report says: A magnet's response isn't set up here in r²SCAN0, and r²SCAN gave no gap of 0.3 eV or more."}, {"methods": ["the dielectric response, on LDA"], "why": "Our set-up doesn't run it: A permittivity needs an insulator, and this crystal has no gap, or almost none. That goes by its ground state in LDA, and not by the real crystal."}, {"methods": ["the dielectric response, on PBEsol"], "why": "Our set-up doesn't run it: A permittivity needs an insulator, and this crystal has no gap, or almost none. That goes by its ground state in PBEsol, and not by the real crystal."}, {"methods": ["the dielectric response, on RPBE"], "why": "Our set-up doesn't run it: A permittivity needs an insulator, and this crystal has no gap, or almost none. That goes by its ground state in RPBE, and not by the real crystal."}, {"methods": ["the dielectric response, on revPBE"], "why": "Our set-up doesn't run it: A permittivity needs an insulator, and this crystal has no gap, or almost none. That goes by its ground state in revPBE, and not by the real crystal."}, {"methods": ["the dielectric response, on BLYP"], "why": "Our set-up doesn't run it: A permittivity needs an insulator, and this crystal has no gap, or almost none. That goes by its ground state in BLYP, and not by the real crystal."}, {"methods": ["the dielectric response, on revPBE+D3"], "why": "Our set-up doesn't run it: A permittivity needs an insulator, and this crystal has no gap, or almost none. That goes by its ground state in revPBE+D3, and not by the real crystal."}, {"methods": ["the dielectric response, on r²SCAN+rVV10"], "why": "Our set-up doesn't run it: A permittivity needs an insulator, and this crystal has no gap, or almost none. That goes by its ground state in r²SCAN+rVV10, and not by the real crystal."}, {"methods": ["the dielectric response, on r²SCAN+D3"], "why": "Our set-up doesn't run it: A permittivity needs an insulator, and this crystal has no gap, or almost none. That goes by its ground state in r²SCAN+D3, and not by the real crystal."}, {"methods": ["the dielectric response, on r²SCAN+D4"], "why": "Our set-up doesn't run it: A permittivity needs an insulator, and this crystal has no gap, or almost none. That goes by its ground state in r²SCAN+D4, and not by the real crystal."}, {"methods": ["the dielectric response, on PBE"], "why": "Our set-up doesn't run it: A permittivity needs an insulator, and this crystal has no gap, or almost none. That goes by its ground state in PBE, and not by the real crystal."}, {"methods": ["the dielectric response, on PBE+D3"], "why": "Our set-up doesn't run it: A permittivity needs an insulator, and this crystal has no gap, or almost none. That goes by its ground state in PBE+D3, and not by the real crystal."}]}